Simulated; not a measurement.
{"series": "Oxygen vacancies in amorphous In–Ga–Zn oxides with Ga:Zn = 2:1", "what_changes": "In's share of the cations, and the rate of cooling where the members' names differ in it", "about": "These values are gathered from the members' own records, and the series may have further members that aren't given here. A pair of members is compared in the methods that have both. The methods disagree on it if two put it in opposite orders, each by more than any stated margin, and it's otherwise too close to tell if one is within that margin. Signs are counted likewise. A percentage is null where the mean size is within the margin. Agreement between methods doesn't show that they're right.", "quantities": [{"quantity": "the share of sites that aren't at charge +2 with the Fermi level at the conduction edge, before any hop, in %", "methods_and_checks": ["Plane-wave PAW DFT, in periodic amorphous cells of about 72 metal atoms that a learned potential quenched and r²SCAN relaxed. r²SCAN found the structures, and the hybrids are single points there. DD-PBE0 has 1/ε∞ of exact exchange, and HISS is a double range-separated hybrid. \"HSE06, relaxed\" is no single point, but has each structure converged again in HSE06. At each charge DFT relaxed starting structures about the site, and for a full shell that stayed there a learned potential proposed more. The lowest form at the site was taken, which needn't be the lowest in the cell. Where hops were searched, it then settled, step by step, into any lower minimum that it reaches with its electrons kept, either over less than 0.2 eV or, if that minimum is no hop away, by a way no higher than its lowest hop. Values are for the settled form unless they say otherwise. A vacancy lies at that O site of the perfect film which is left over when all O are matched to those by the least movement, so it can move while trapped electrons stay on some of the same metals. An ionised one often settles at another site, and its main level then includes that move. Annealing, which wasn't done, would let an ionised one find lower sites and the glass close up further about it, and so raise its levels. A formation energy has the Fermi level at the conduction edge, counts O from ½O₂ and H from ½H₂ at rest, and has Kumagai and Oba's correction for a charge's images. A level (q/q′) is the Fermi level at which those charges tie. Levels are counted from the same method's conduction edge in the perfect cell, with its atoms at rest, so a negative one is in the gap and a positive one in the band. A site that traps nothing in r²SCAN counts as a donor in the hybrids too, in which no search was made. From each method's conduction edge, 29 levels lay on average 0.57 eV higher in r²SCAN than in the RPA with G₀W₀'s edge, and 0.40 higher in HSE06 (19 and 14% of G₀W₀'s gap). DD-PBE0's and HISS's differed from the RPA's by 2 and 5% of it (root mean squares), though their gaps are 17% wider. In a larger sample r²SCAN's offset from the RPA was about 60% greater in Ga₂O₃ than in In-rich films, and HSE06's 35% (from seven and eight levels), so both probably understate a fall in levels with Ga. Shallow forms may ionise in a larger cell, and are commonest in films with little Ga. We found no measured thermodynamic level or formation energy of this defect in an amorphous film, so those and their trends with composition are unchecked. In crystalline ZnO, each method makes the vacancy deep, with no stable +1 charge, as is observed. Its filled level's depth there was 32% (1.0 eV) less than its absorption peak's energy in HSE06, which misses our bar of 0.8 eV, and 9 to 11% less in DD-PBE0 and HISS. With no bar set, 53 neutral vacancies' filled levels in amorphous InGaZnO₄ were compared with the mean optical depths of states in two sorts of transistor, which were put down to vacancies only by comparison with DFT. On average HSE06's were 17 and 31% too shallow, DD-PBE0's 36 and 13% too deep, and HISS's within 15%. HSE06's gap of amorphous InGaZnO₄ is 21% under measured ones, and DD-PBE0's and HISS's are 8 to 9% over."], "members": [{"member": "In:Ga:Zn = 0:2:1, cooled at 10 K/ps", "note": "Of 32 sites.", "r²SCAN": 72.0, "HSE06": 88.0, "DD-PBE0": 100.0, "HISS": 100.0}, {"member": "In:Ga:Zn = 1:2:1, cooled at 10 K/ps", "note": "Of 32 sites.", "r²SCAN": 41.0, "HSE06": 56.0, "DD-PBE0": 91.0, "HISS": 84.0}, {"member": "In:Ga:Zn = 3:2:1, cooled at 10 K/ps", "note": "Of 32 sites.", "r²SCAN": 3.0, "HSE06": 9.0, "DD-PBE0": 59.0, "HISS": 50.0}], "agreement": {"margin": 12.0, "all methods": {"on_each_member's_sign": {"agree": 2, "disagree": 0, "too_close_to_tell": 1}, "on_each_pair's_order": {"agree": 2, "disagree": 0, "too_close_to_tell": 1}}, "HSE06 against r²SCAN": {"on_each_member's_sign": {"agree": 2, "disagree": 0, "too_close_to_tell": 1}, "on_each_pair's_order": {"agree": 3, "disagree": 0}, "mean_difference": 12.3, "mean_absolute_difference_as_percent_of_the_mean_size": 31.9, "mean_absolute_difference_in_changes_between_members_as_percent_of_their_mean_size": 14.5}, "DD-PBE0 against r²SCAN": {"on_each_member's_sign": {"agree": 2, "disagree": 0, "too_close_to_tell": 1}, "on_each_pair's_order": {"agree": 2, "disagree": 0, "too_close_to_tell": 1}, "mean_difference": 44.7, "mean_absolute_difference_as_percent_of_the_mean_size": 115.5, "mean_absolute_difference_in_changes_between_members_as_percent_of_their_mean_size": 40.6}, "HISS against r²SCAN": {"on_each_member's_sign": {"agree": 2, "disagree": 0, "too_close_to_tell": 1}, "on_each_pair's_order": {"agree": 3, "disagree": 0}, "mean_difference": 39.3, "mean_absolute_difference_as_percent_of_the_mean_size": 101.7, "mean_absolute_difference_in_changes_between_members_as_percent_of_their_mean_size": 27.5}}}, {"quantity": "the mean over sites of the level (+2/0) from the conduction edge, in eV", "methods_and_checks": ["Plane-wave PAW DFT, in periodic amorphous cells of about 72 metal atoms that a learned potential quenched and r²SCAN relaxed. r²SCAN found the structures, and the hybrids are single points there. DD-PBE0 has 1/ε∞ of exact exchange, and HISS is a double range-separated hybrid. \"HSE06, relaxed\" is no single point, but has each structure converged again in HSE06. At each charge DFT relaxed starting structures about the site, and for a full shell that stayed there a learned potential proposed more. The lowest form at the site was taken, which needn't be the lowest in the cell. Where hops were searched, it then settled, step by step, into any lower minimum that it reaches with its electrons kept, either over less than 0.2 eV or, if that minimum is no hop away, by a way no higher than its lowest hop. Values are for the settled form unless they say otherwise. A vacancy lies at that O site of the perfect film which is left over when all O are matched to those by the least movement, so it can move while trapped electrons stay on some of the same metals. An ionised one often settles at another site, and its main level then includes that move. Annealing, which wasn't done, would let an ionised one find lower sites and the glass close up further about it, and so raise its levels. A formation energy has the Fermi level at the conduction edge, counts O from ½O₂ and H from ½H₂ at rest, and has Kumagai and Oba's correction for a charge's images. A level (q/q′) is the Fermi level at which those charges tie. Levels are counted from the same method's conduction edge in the perfect cell, with its atoms at rest, so a negative one is in the gap and a positive one in the band. A site that has no such form, as one that traps nothing, has no value. Two sites of a cell that give the same values, as where they lead to one form, count once. The methods share their sites, so they can agree on a difference that is only the sites' scatter, and the margin is only about one standard error of a difference. From each method's conduction edge, 29 levels lay on average 0.57 eV higher in r²SCAN than in the RPA with G₀W₀'s edge, and 0.40 higher in HSE06 (19 and 14% of G₀W₀'s gap). DD-PBE0's and HISS's differed from the RPA's by 2 and 5% of it (root mean squares), though their gaps are 17% wider. In a larger sample r²SCAN's offset from the RPA was about 60% greater in Ga₂O₃ than in In-rich films, and HSE06's 35% (from seven and eight levels), so both probably understate a fall in levels with Ga. Shallow forms may ionise in a larger cell, and are commonest in films with little Ga. We found no measured thermodynamic level or formation energy of this defect in an amorphous film, so those and their trends with composition are unchecked. In crystalline ZnO, each method makes the vacancy deep, with no stable +1 charge, as is observed. Its filled level's depth there was 32% (1.0 eV) less than its absorption peak's energy in HSE06, which misses our bar of 0.8 eV, and 9 to 11% less in DD-PBE0 and HISS. With no bar set, 53 neutral vacancies' filled levels in amorphous InGaZnO₄ were compared with the mean optical depths of states in two sorts of transistor, which were put down to vacancies only by comparison with DFT. On average HSE06's were 17 and 31% too shallow, DD-PBE0's 36 and 13% too deep, and HISS's within 15%. HSE06's gap of amorphous InGaZnO₄ is 21% under measured ones, and DD-PBE0's and HISS's are 8 to 9% over."], "members": [{"member": "In:Ga:Zn = 0:2:1, cooled at 10 K/ps", "note": "Over 32 of 32 sites, with a standard error of about 0.06.", "r²SCAN": -0.19, "HSE06": -0.46, "DD-PBE0": -0.99, "HISS": -0.79, "HSE06, relaxed": -0.48}, {"member": "In:Ga:Zn = 1:2:1, cooled at 10 K/ps", "note": "Over 31 of 32 sites, with a standard error of about 0.08.", "r²SCAN": 0.09, "HSE06": -0.12, "DD-PBE0": -0.56, "HISS": -0.43, "HSE06, relaxed": -0.16}, {"member": "In:Ga:Zn = 3:2:1, cooled at 10 K/ps", "note": "Over 29 of 32 sites, with a standard error of about 0.06. At 1 of the film's sites the form at charge 0 lies over 1 eV above another trap that its search found, and such sites raise the mean. At 5 of those 29 sites it rests on a form that is shallow in r²SCAN, with a filled level over the conduction edge or within 0.3 eV of it, and half or more of such forms ionised in a larger cell.", "r²SCAN": 0.47, "HSE06": 0.3, "DD-PBE0": -0.06, "HISS": 0.0, "HSE06, relaxed": 0.25}], "agreement": {"margin": 0.11, "all methods": {"on_each_member's_sign": {"agree": 1, "disagree": 0, "too_close_to_tell": 2}, "on_each_pair's_order": {"agree": 3, "disagree": 0}}, "HSE06 against r²SCAN": {"on_each_member's_sign": {"agree": 2, "disagree": 0, "too_close_to_tell": 1}, "on_each_pair's_order": {"agree": 3, "disagree": 0}, "mean_difference": -0.217, "mean_absolute_difference_as_percent_of_the_mean_size": 86.7, "mean_absolute_difference_in_changes_between_members_as_percent_of_their_mean_size": 15.2}, "DD-PBE0 against r²SCAN": {"on_each_member's_sign": {"agree": 1, "disagree": 0, "too_close_to_tell": 2}, "on_each_pair's_order": {"agree": 3, "disagree": 0}, "mean_difference": -0.66, "mean_absolute_difference_as_percent_of_the_mean_size": 264.0, "mean_absolute_difference_in_changes_between_members_as_percent_of_their_mean_size": 40.9}, "HISS against r²SCAN": {"on_each_member's_sign": {"agree": 1, "disagree": 0, "too_close_to_tell": 2}, "on_each_pair's_order": {"agree": 3, "disagree": 0}, "mean_difference": -0.53, "mean_absolute_difference_as_percent_of_the_mean_size": 212.0, "mean_absolute_difference_in_changes_between_members_as_percent_of_their_mean_size": 19.7}, "HSE06, relaxed against r²SCAN": {"on_each_member's_sign": {"agree": 2, "disagree": 0, "too_close_to_tell": 1}, "on_each_pair's_order": {"agree": 3, "disagree": 0}, "mean_difference": -0.253, "mean_absolute_difference_as_percent_of_the_mean_size": 101.3, "mean_absolute_difference_in_changes_between_members_as_percent_of_their_mean_size": 10.6}}}, {"quantity": "the mean over sites of the level (+2/0) from the conduction edge once each charge has made the most downhill of its lowest few hops, if any, in eV", "methods_and_checks": ["Plane-wave PAW DFT, in periodic amorphous cells of about 72 metal atoms that a learned potential quenched and r²SCAN relaxed. r²SCAN found the structures, and the hybrids are single points there. DD-PBE0 has 1/ε∞ of exact exchange, and HISS is a double range-separated hybrid. \"HSE06, relaxed\" is no single point, but has each structure converged again in HSE06. At each charge DFT relaxed starting structures about the site, and for a full shell that stayed there a learned potential proposed more. The lowest form at the site was taken, which needn't be the lowest in the cell. Where hops were searched, it then settled, step by step, into any lower minimum that it reaches with its electrons kept, either over less than 0.2 eV or, if that minimum is no hop away, by a way no higher than its lowest hop. Values are for the settled form unless they say otherwise. A vacancy lies at that O site of the perfect film which is left over when all O are matched to those by the least movement, so it can move while trapped electrons stay on some of the same metals. An ionised one often settles at another site, and its main level then includes that move. Annealing, which wasn't done, would let an ionised one find lower sites and the glass close up further about it, and so raise its levels. A formation energy has the Fermi level at the conduction edge, counts O from ½O₂ and H from ½H₂ at rest, and has Kumagai and Oba's correction for a charge's images. A level (q/q′) is the Fermi level at which those charges tie. Levels are counted from the same method's conduction edge in the perfect cell, with its atoms at rest, so a negative one is in the gap and a positive one in the band. A site that has no such form, as one that traps nothing, has no value. Two sites of a cell that give the same values, as where they lead to one form, count once. The methods share their sites, so they can agree on a difference that is only the sites' scatter, and the margin is only about one standard error of a difference. From each method's conduction edge, 29 levels lay on average 0.57 eV higher in r²SCAN than in the RPA with G₀W₀'s edge, and 0.40 higher in HSE06 (19 and 14% of G₀W₀'s gap). DD-PBE0's and HISS's differed from the RPA's by 2 and 5% of it (root mean squares), though their gaps are 17% wider. In a larger sample r²SCAN's offset from the RPA was about 60% greater in Ga₂O₃ than in In-rich films, and HSE06's 35% (from seven and eight levels), so both probably understate a fall in levels with Ga. Shallow forms may ionise in a larger cell, and are commonest in films with little Ga. We found no measured thermodynamic level or formation energy of this defect in an amorphous film, so those and their trends with composition are unchecked. In crystalline ZnO, each method makes the vacancy deep, with no stable +1 charge, as is observed. Its filled level's depth there was 32% (1.0 eV) less than its absorption peak's energy in HSE06, which misses our bar of 0.8 eV, and 9 to 11% less in DD-PBE0 and HISS. With no bar set, 53 neutral vacancies' filled levels in amorphous InGaZnO₄ were compared with the mean optical depths of states in two sorts of transistor, which were put down to vacancies only by comparison with DFT. On average HSE06's were 17 and 31% too shallow, DD-PBE0's 36 and 13% too deep, and HISS's within 15%. HSE06's gap of amorphous InGaZnO₄ is 21% under measured ones, and DD-PBE0's and HISS's are 8 to 9% over."], "members": [{"member": "In:Ga:Zn = 0:2:1, cooled at 10 K/ps", "note": "Over 32 of 32 sites, with a standard error of about 0.06.", "r²SCAN": -0.05, "HSE06": -0.31, "DD-PBE0": -0.84, "HISS": -0.62, "HSE06, relaxed": -0.33}, {"member": "In:Ga:Zn = 1:2:1, cooled at 10 K/ps", "note": "Over 31 of 32 sites, with a standard error of about 0.06.", "r²SCAN": 0.39, "HSE06": 0.18, "DD-PBE0": -0.25, "HISS": -0.11, "HSE06, relaxed": 0.15}, {"member": "In:Ga:Zn = 3:2:1, cooled at 10 K/ps", "note": "Over 28 of 32 sites, with a standard error of about 0.05. At 1 of the film's sites the form at charge 0 lies over 1 eV above another trap that its search found, and such sites raise the mean. At 5 of those 28 sites it rests on a form that is shallow in r²SCAN, with a filled level over the conduction edge or within 0.3 eV of it, and half or more of such forms ionised in a larger cell.", "r²SCAN": 0.67, "HSE06": 0.5, "DD-PBE0": 0.14, "HISS": 0.21, "HSE06, relaxed": 0.46}], "agreement": {"margin": 0.08, "all methods": {"on_each_member's_sign": {"agree": 1, "disagree": 1, "too_close_to_tell": 1}, "on_each_pair's_order": {"agree": 3, "disagree": 0}}, "HSE06 against r²SCAN": {"on_each_member's_sign": {"agree": 2, "disagree": 0, "too_close_to_tell": 1}, "on_each_pair's_order": {"agree": 3, "disagree": 0}, "mean_difference": -0.213, "mean_absolute_difference_as_percent_of_the_mean_size": 57.7, "mean_absolute_difference_in_changes_between_members_as_percent_of_their_mean_size": 12.5}, "DD-PBE0 against r²SCAN": {"on_each_member's_sign": {"agree": 1, "disagree": 1, "too_close_to_tell": 1}, "on_each_pair's_order": {"agree": 3, "disagree": 0}, "mean_difference": -0.653, "mean_absolute_difference_as_percent_of_the_mean_size": 176.6, "mean_absolute_difference_in_changes_between_members_as_percent_of_their_mean_size": 36.1}, "HISS against r²SCAN": {"on_each_member's_sign": {"agree": 1, "disagree": 1, "too_close_to_tell": 1}, "on_each_pair's_order": {"agree": 3, "disagree": 0}, "mean_difference": -0.51, "mean_absolute_difference_as_percent_of_the_mean_size": 137.8, "mean_absolute_difference_in_changes_between_members_as_percent_of_their_mean_size": 15.3}, "HSE06, relaxed against r²SCAN": {"on_each_member's_sign": {"agree": 2, "disagree": 0, "too_close_to_tell": 1}, "on_each_pair's_order": {"agree": 3, "disagree": 0}, "mean_difference": -0.243, "mean_absolute_difference_as_percent_of_the_mean_size": 65.8, "mean_absolute_difference_in_changes_between_members_as_percent_of_their_mean_size": 9.7}}}, {"quantity": "the mean over sites of the level (+2/0) from the conduction edge with both charges at the chosen site, before any settling elsewhere, in eV", "methods_and_checks": ["Plane-wave PAW DFT, in periodic amorphous cells of about 72 metal atoms that a learned potential quenched and r²SCAN relaxed. r²SCAN found the structures, and the hybrids are single points there. DD-PBE0 has 1/ε∞ of exact exchange, and HISS is a double range-separated hybrid. \"HSE06, relaxed\" is no single point, but has each structure converged again in HSE06. At each charge DFT relaxed starting structures about the site, and for a full shell that stayed there a learned potential proposed more. The lowest form at the site was taken, which needn't be the lowest in the cell. Where hops were searched, it then settled, step by step, into any lower minimum that it reaches with its electrons kept, either over less than 0.2 eV or, if that minimum is no hop away, by a way no higher than its lowest hop. Values are for the settled form unless they say otherwise. A vacancy lies at that O site of the perfect film which is left over when all O are matched to those by the least movement, so it can move while trapped electrons stay on some of the same metals. An ionised one often settles at another site, and its main level then includes that move. Annealing, which wasn't done, would let an ionised one find lower sites and the glass close up further about it, and so raise its levels. A formation energy has the Fermi level at the conduction edge, counts O from ½O₂ and H from ½H₂ at rest, and has Kumagai and Oba's correction for a charge's images. A level (q/q′) is the Fermi level at which those charges tie. Levels are counted from the same method's conduction edge in the perfect cell, with its atoms at rest, so a negative one is in the gap and a positive one in the band. A site that has no such form, as one that traps nothing, has no value. Two sites of a cell that give the same values, as where they lead to one form, count once. The methods share their sites, so they can agree on a difference that is only the sites' scatter, and the margin is only about one standard error of a difference. From each method's conduction edge, 29 levels lay on average 0.57 eV higher in r²SCAN than in the RPA with G₀W₀'s edge, and 0.40 higher in HSE06 (19 and 14% of G₀W₀'s gap). DD-PBE0's and HISS's differed from the RPA's by 2 and 5% of it (root mean squares), though their gaps are 17% wider. In a larger sample r²SCAN's offset from the RPA was about 60% greater in Ga₂O₃ than in In-rich films, and HSE06's 35% (from seven and eight levels), so both probably understate a fall in levels with Ga. Shallow forms may ionise in a larger cell, and are commonest in films with little Ga. We found no measured thermodynamic level or formation energy of this defect in an amorphous film, so those and their trends with composition are unchecked. In crystalline ZnO, each method makes the vacancy deep, with no stable +1 charge, as is observed. Its filled level's depth there was 32% (1.0 eV) less than its absorption peak's energy in HSE06, which misses our bar of 0.8 eV, and 9 to 11% less in DD-PBE0 and HISS. With no bar set, 53 neutral vacancies' filled levels in amorphous InGaZnO₄ were compared with the mean optical depths of states in two sorts of transistor, which were put down to vacancies only by comparison with DFT. On average HSE06's were 17 and 31% too shallow, DD-PBE0's 36 and 13% too deep, and HISS's within 15%. HSE06's gap of amorphous InGaZnO₄ is 21% under measured ones, and DD-PBE0's and HISS's are 8 to 9% over."], "members": [{"member": "In:Ga:Zn = 0:2:1, cooled at 10 K/ps", "note": "Over 31 of 32 sites, with a standard error of about 0.05.", "r²SCAN": -0.28, "HSE06": -0.55, "DD-PBE0": -1.08, "HISS": -0.89, "HSE06, relaxed": -0.57}, {"member": "In:Ga:Zn = 1:2:1, cooled at 10 K/ps", "note": "Over 31 of 32 sites, with a standard error of about 0.06.", "r²SCAN": -0.07, "HSE06": -0.29, "DD-PBE0": -0.72, "HISS": -0.61, "HSE06, relaxed": -0.32}, {"member": "In:Ga:Zn = 3:2:1, cooled at 10 K/ps", "note": "Over 28 of 32 sites, with a standard error of about 0.05. At 1 of the film's sites the form at charge 0 lies over 1 eV above another trap that its search found, and such sites raise the mean. At 5 of those 28 sites it rests on a form that is shallow in r²SCAN, with a filled level over the conduction edge or within 0.3 eV of it, and half or more of such forms ionised in a larger cell.", "r²SCAN": 0.31, "HSE06": 0.12, "DD-PBE0": -0.24, "HISS": -0.19, "HSE06, relaxed": 0.08}], "agreement": {"margin": 0.08, "all methods": {"on_each_member's_sign": {"agree": 1, "disagree": 1, "too_close_to_tell": 1}, "on_each_pair's_order": {"agree": 3, "disagree": 0}}, "HSE06 against r²SCAN": {"on_each_member's_sign": {"agree": 2, "disagree": 0, "too_close_to_tell": 1}, "on_each_pair's_order": {"agree": 3, "disagree": 0}, "mean_difference": -0.227, "mean_absolute_difference_as_percent_of_the_mean_size": 103.0, "mean_absolute_difference_in_changes_between_members_as_percent_of_their_mean_size": 13.6}, "DD-PBE0 against r²SCAN": {"on_each_member's_sign": {"agree": 1, "disagree": 1, "too_close_to_tell": 1}, "on_each_pair's_order": {"agree": 3, "disagree": 0}, "mean_difference": -0.667, "mean_absolute_difference_as_percent_of_the_mean_size": 303.0, "mean_absolute_difference_in_changes_between_members_as_percent_of_their_mean_size": 42.4}, "HISS against r²SCAN": {"on_each_member's_sign": {"agree": 1, "disagree": 1, "too_close_to_tell": 1}, "on_each_pair's_order": {"agree": 3, "disagree": 0}, "mean_difference": -0.55, "mean_absolute_difference_as_percent_of_the_mean_size": 250.0, "mean_absolute_difference_in_changes_between_members_as_percent_of_their_mean_size": 18.6}, "HSE06, relaxed against r²SCAN": {"on_each_member's_sign": {"agree": 1, "disagree": 0, "too_close_to_tell": 2}, "on_each_pair's_order": {"agree": 3, "disagree": 0}, "mean_difference": -0.257, "mean_absolute_difference_as_percent_of_the_mean_size": 116.7, "mean_absolute_difference_in_changes_between_members_as_percent_of_their_mean_size": 10.2}}}, {"quantity": "the mean over sites of the formation energy at charge +2, in eV", "methods_and_checks": ["Plane-wave PAW DFT, in periodic amorphous cells of about 72 metal atoms that a learned potential quenched and r²SCAN relaxed. r²SCAN found the structures, and the hybrids are single points there. DD-PBE0 has 1/ε∞ of exact exchange, and HISS is a double range-separated hybrid. \"HSE06, relaxed\" is no single point, but has each structure converged again in HSE06. At each charge DFT relaxed starting structures about the site, and for a full shell that stayed there a learned potential proposed more. The lowest form at the site was taken, which needn't be the lowest in the cell. Where hops were searched, it then settled, step by step, into any lower minimum that it reaches with its electrons kept, either over less than 0.2 eV or, if that minimum is no hop away, by a way no higher than its lowest hop. Values are for the settled form unless they say otherwise. A vacancy lies at that O site of the perfect film which is left over when all O are matched to those by the least movement, so it can move while trapped electrons stay on some of the same metals. An ionised one often settles at another site, and its main level then includes that move. Annealing, which wasn't done, would let an ionised one find lower sites and the glass close up further about it, and so raise its levels. A formation energy has the Fermi level at the conduction edge, counts O from ½O₂ and H from ½H₂ at rest, and has Kumagai and Oba's correction for a charge's images. A level (q/q′) is the Fermi level at which those charges tie. Levels are counted from the same method's conduction edge in the perfect cell, with its atoms at rest, so a negative one is in the gap and a positive one in the band. A site that has no such form, as one that traps nothing, has no value. Two sites of a cell that give the same values, as where they lead to one form, count once. The methods share their sites, so they can agree on a difference that is only the sites' scatter, and the margin is only about one standard error of a difference. From each method's conduction edge, 29 levels lay on average 0.57 eV higher in r²SCAN than in the RPA with G₀W₀'s edge, and 0.40 higher in HSE06 (19 and 14% of G₀W₀'s gap). DD-PBE0's and HISS's differed from the RPA's by 2 and 5% of it (root mean squares), though their gaps are 17% wider. In a larger sample r²SCAN's offset from the RPA was about 60% greater in Ga₂O₃ than in In-rich films, and HSE06's 35% (from seven and eight levels), so both probably understate a fall in levels with Ga. Shallow forms may ionise in a larger cell, and are commonest in films with little Ga. We found no measured thermodynamic level or formation energy of this defect in an amorphous film, so those and their trends with composition are unchecked. In crystalline ZnO, each method makes the vacancy deep, with no stable +1 charge, as is observed. Its filled level's depth there was 32% (1.0 eV) less than its absorption peak's energy in HSE06, which misses our bar of 0.8 eV, and 9 to 11% less in DD-PBE0 and HISS. With no bar set, 53 neutral vacancies' filled levels in amorphous InGaZnO₄ were compared with the mean optical depths of states in two sorts of transistor, which were put down to vacancies only by comparison with DFT. On average HSE06's were 17 and 31% too shallow, DD-PBE0's 36 and 13% too deep, and HISS's within 15%. HSE06's gap of amorphous InGaZnO₄ is 21% under measured ones, and DD-PBE0's and HISS's are 8 to 9% over."], "members": [{"member": "In:Ga:Zn = 0:2:1, cooled at 10 K/ps", "note": "Over 32 of 32 sites, with a standard error of about 0.13.", "r²SCAN": 4.37, "HSE06": 4.74, "DD-PBE0": 5.93, "HISS": 5.8, "HSE06, relaxed": 4.79}, {"member": "In:Ga:Zn = 1:2:1, cooled at 10 K/ps", "note": "Over 31 of 32 sites, with a standard error of about 0.15.", "r²SCAN": 3.61, "HSE06": 3.84, "DD-PBE0": 4.78, "HISS": 4.87, "HSE06, relaxed": 3.9}, {"member": "In:Ga:Zn = 3:2:1, cooled at 10 K/ps", "note": "Over 32 of 32 sites, with a standard error of about 0.10.", "r²SCAN": 2.76, "HSE06": 2.92, "DD-PBE0": 3.69, "HISS": 3.99, "HSE06, relaxed": 3.0}], "agreement": {"margin": 0.21, "all methods": {"on_each_member's_sign": {"agree": 3, "disagree": 0}, "on_each_pair's_order": {"agree": 3, "disagree": 0}}, "HSE06 against r²SCAN": {"on_each_member's_sign": {"agree": 3, "disagree": 0}, "on_each_pair's_order": {"agree": 3, "disagree": 0}, "mean_difference": 0.253, "mean_absolute_difference_as_percent_of_the_mean_size": 7.1, "mean_absolute_difference_in_changes_between_members_as_percent_of_their_mean_size": 13.0}, "DD-PBE0 against r²SCAN": {"on_each_member's_sign": {"agree": 3, "disagree": 0}, "on_each_pair's_order": {"agree": 3, "disagree": 0}, "mean_difference": 1.22, "mean_absolute_difference_as_percent_of_the_mean_size": 34.1, "mean_absolute_difference_in_changes_between_members_as_percent_of_their_mean_size": 39.1}, "HISS against r²SCAN": {"on_each_member's_sign": {"agree": 3, "disagree": 0}, "on_each_pair's_order": {"agree": 3, "disagree": 0}, "mean_difference": 1.31, "mean_absolute_difference_as_percent_of_the_mean_size": 36.5, "mean_absolute_difference_in_changes_between_members_as_percent_of_their_mean_size": 12.4}, "HSE06, relaxed against r²SCAN": {"on_each_member's_sign": {"agree": 3, "disagree": 0}, "on_each_pair's_order": {"agree": 3, "disagree": 0}, "mean_difference": 0.317, "mean_absolute_difference_as_percent_of_the_mean_size": 8.8, "mean_absolute_difference_in_changes_between_members_as_percent_of_their_mean_size": 11.2}}}, {"quantity": "the mean over sites of the formation energy at charge 0, in eV", "methods_and_checks": ["Plane-wave PAW DFT, in periodic amorphous cells of about 72 metal atoms that a learned potential quenched and r²SCAN relaxed. r²SCAN found the structures, and the hybrids are single points there. DD-PBE0 has 1/ε∞ of exact exchange, and HISS is a double range-separated hybrid. \"HSE06, relaxed\" is no single point, but has each structure converged again in HSE06. At each charge DFT relaxed starting structures about the site, and for a full shell that stayed there a learned potential proposed more. The lowest form at the site was taken, which needn't be the lowest in the cell. Where hops were searched, it then settled, step by step, into any lower minimum that it reaches with its electrons kept, either over less than 0.2 eV or, if that minimum is no hop away, by a way no higher than its lowest hop. Values are for the settled form unless they say otherwise. A vacancy lies at that O site of the perfect film which is left over when all O are matched to those by the least movement, so it can move while trapped electrons stay on some of the same metals. An ionised one often settles at another site, and its main level then includes that move. Annealing, which wasn't done, would let an ionised one find lower sites and the glass close up further about it, and so raise its levels. A formation energy has the Fermi level at the conduction edge, counts O from ½O₂ and H from ½H₂ at rest, and has Kumagai and Oba's correction for a charge's images. A level (q/q′) is the Fermi level at which those charges tie. Levels are counted from the same method's conduction edge in the perfect cell, with its atoms at rest, so a negative one is in the gap and a positive one in the band. A site that has no such form, as one that traps nothing, has no value. Two sites of a cell that give the same values, as where they lead to one form, count once. The methods share their sites, so they can agree on a difference that is only the sites' scatter, and the margin is only about one standard error of a difference. From each method's conduction edge, 29 levels lay on average 0.57 eV higher in r²SCAN than in the RPA with G₀W₀'s edge, and 0.40 higher in HSE06 (19 and 14% of G₀W₀'s gap). DD-PBE0's and HISS's differed from the RPA's by 2 and 5% of it (root mean squares), though their gaps are 17% wider. In a larger sample r²SCAN's offset from the RPA was about 60% greater in Ga₂O₃ than in In-rich films, and HSE06's 35% (from seven and eight levels), so both probably understate a fall in levels with Ga. Shallow forms may ionise in a larger cell, and are commonest in films with little Ga. We found no measured thermodynamic level or formation energy of this defect in an amorphous film, so those and their trends with composition are unchecked. In crystalline ZnO, each method makes the vacancy deep, with no stable +1 charge, as is observed. Its filled level's depth there was 32% (1.0 eV) less than its absorption peak's energy in HSE06, which misses our bar of 0.8 eV, and 9 to 11% less in DD-PBE0 and HISS. With no bar set, 53 neutral vacancies' filled levels in amorphous InGaZnO₄ were compared with the mean optical depths of states in two sorts of transistor, which were put down to vacancies only by comparison with DFT. On average HSE06's were 17 and 31% too shallow, DD-PBE0's 36 and 13% too deep, and HISS's within 15%. HSE06's gap of amorphous InGaZnO₄ is 21% under measured ones, and DD-PBE0's and HISS's are 8 to 9% over."], "members": [{"member": "In:Ga:Zn = 0:2:1, cooled at 10 K/ps", "note": "Over 32 of 32 sites, with a standard error of about 0.06.", "r²SCAN": 3.99, "HSE06": 3.83, "DD-PBE0": 3.95, "HISS": 4.23, "HSE06, relaxed": 3.83}, {"member": "In:Ga:Zn = 1:2:1, cooled at 10 K/ps", "note": "Over 32 of 32 sites, with a standard error of about 0.05.", "r²SCAN": 3.79, "HSE06": 3.6, "DD-PBE0": 3.67, "HISS": 4.01, "HSE06, relaxed": 3.59}, {"member": "In:Ga:Zn = 3:2:1, cooled at 10 K/ps", "note": "Over 29 of 32 sites, with a standard error of about 0.07. At 1 of the film's sites the form at charge 0 lies over 1 eV above another trap that its search found, and such sites raise the mean. At 5 of those 29 sites it rests on a form that is shallow in r²SCAN, with a filled level over the conduction edge or within 0.3 eV of it, and half or more of such forms ionised in a larger cell.", "r²SCAN": 3.73, "HSE06": 3.54, "DD-PBE0": 3.59, "HISS": 4.01, "HSE06, relaxed": 3.54}], "agreement": {"margin": 0.1, "all methods": {"on_each_member's_sign": {"agree": 3, "disagree": 0}, "on_each_pair's_order": {"agree": 2, "disagree": 0, "too_close_to_tell": 1}}, "HSE06 against r²SCAN": {"on_each_member's_sign": {"agree": 3, "disagree": 0}, "on_each_pair's_order": {"agree": 2, "disagree": 0, "too_close_to_tell": 1}, "mean_difference": -0.18, "mean_absolute_difference_as_percent_of_the_mean_size": 4.7, "mean_absolute_difference_in_changes_between_members_as_percent_of_their_mean_size": 11.5}, "DD-PBE0 against r²SCAN": {"on_each_member's_sign": {"agree": 3, "disagree": 0}, "on_each_pair's_order": {"agree": 2, "disagree": 0, "too_close_to_tell": 1}, "mean_difference": -0.1, "mean_absolute_difference_as_percent_of_the_mean_size": 2.6, "mean_absolute_difference_in_changes_between_members_as_percent_of_their_mean_size": 38.5}, "HISS against r²SCAN": {"on_each_member's_sign": {"agree": 3, "disagree": 0}, "on_each_pair's_order": {"agree": 2, "disagree": 0, "too_close_to_tell": 1}, "mean_difference": 0.247, "mean_absolute_difference_as_percent_of_the_mean_size": 6.4, "mean_absolute_difference_in_changes_between_members_as_percent_of_their_mean_size": 23.1}, "HSE06, relaxed against r²SCAN": {"on_each_member's_sign": {"agree": 3, "disagree": 0}, "on_each_pair's_order": {"agree": 2, "disagree": 0, "too_close_to_tell": 1}, "mean_difference": -0.183, "mean_absolute_difference_as_percent_of_the_mean_size": 4.8, "mean_absolute_difference_in_changes_between_members_as_percent_of_their_mean_size": 15.4}}}, {"quantity": "the mean over sites of the trapped electrons' Kohn–Sham level, where it's the highest filled one, at charge 0, from the conduction edge, in eV", "methods_and_checks": ["Plane-wave PAW DFT, in periodic amorphous cells of about 72 metal atoms that a learned potential quenched and r²SCAN relaxed. r²SCAN found the structures, and the hybrids are single points there. DD-PBE0 has 1/ε∞ of exact exchange, and HISS is a double range-separated hybrid. \"HSE06, relaxed\" is no single point, but has each structure converged again in HSE06. At each charge DFT relaxed starting structures about the site, and for a full shell that stayed there a learned potential proposed more. The lowest form at the site was taken, which needn't be the lowest in the cell. Where hops were searched, it then settled, step by step, into any lower minimum that it reaches with its electrons kept, either over less than 0.2 eV or, if that minimum is no hop away, by a way no higher than its lowest hop. Values are for the settled form unless they say otherwise. A vacancy lies at that O site of the perfect film which is left over when all O are matched to those by the least movement, so it can move while trapped electrons stay on some of the same metals. An ionised one often settles at another site, and its main level then includes that move. Annealing, which wasn't done, would let an ionised one find lower sites and the glass close up further about it, and so raise its levels. A formation energy has the Fermi level at the conduction edge, counts O from ½O₂ and H from ½H₂ at rest, and has Kumagai and Oba's correction for a charge's images. A level (q/q′) is the Fermi level at which those charges tie. Levels are counted from the same method's conduction edge in the perfect cell, with its atoms at rest, so a negative one is in the gap and a positive one in the band. A site that has no such form, as one that traps nothing, has no value. Two sites of a cell that give the same values, as where they lead to one form, count once. The methods share their sites, so they can agree on a difference that is only the sites' scatter, and the margin is only about one standard error of a difference. From each method's conduction edge, 29 levels lay on average 0.57 eV higher in r²SCAN than in the RPA with G₀W₀'s edge, and 0.40 higher in HSE06 (19 and 14% of G₀W₀'s gap). DD-PBE0's and HISS's differed from the RPA's by 2 and 5% of it (root mean squares), though their gaps are 17% wider. In a larger sample r²SCAN's offset from the RPA was about 60% greater in Ga₂O₃ than in In-rich films, and HSE06's 35% (from seven and eight levels), so both probably understate a fall in levels with Ga. Shallow forms may ionise in a larger cell, and are commonest in films with little Ga. We found no measured thermodynamic level or formation energy of this defect in an amorphous film, so those and their trends with composition are unchecked. In crystalline ZnO, each method makes the vacancy deep, with no stable +1 charge, as is observed. Its filled level's depth there was 32% (1.0 eV) less than its absorption peak's energy in HSE06, which misses our bar of 0.8 eV, and 9 to 11% less in DD-PBE0 and HISS. With no bar set, 53 neutral vacancies' filled levels in amorphous InGaZnO₄ were compared with the mean optical depths of states in two sorts of transistor, which were put down to vacancies only by comparison with DFT. On average HSE06's were 17 and 31% too shallow, DD-PBE0's 36 and 13% too deep, and HISS's within 15%. HSE06's gap of amorphous InGaZnO₄ is 21% under measured ones, and DD-PBE0's and HISS's are 8 to 9% over."], "members": [{"member": "In:Ga:Zn = 0:2:1, cooled at 10 K/ps", "note": "Over 32 of 32 sites, with a standard error of about 0.07. It leaves out any site whose level is buried in the valence band in one of these methods, and so may be too shallow.", "HSE06": -2.36, "DD-PBE0": -3.55, "HISS": -3.01, "HSE06, relaxed": -2.36}, {"member": "In:Ga:Zn = 1:2:1, cooled at 10 K/ps", "note": "Over 27 of 32 sites, with a standard error of about 0.06. It leaves out any site whose level is buried in the valence band in one of these methods, and so may be too shallow.", "r²SCAN": -1.08, "HSE06": -1.76, "DD-PBE0": -2.71, "HISS": -2.35, "HSE06, relaxed": -1.8}, {"member": "In:Ga:Zn = 3:2:1, cooled at 10 K/ps", "note": "Over 29 of 32 sites, with a standard error of about 0.07. It leaves out any site whose level is buried in the valence band in one of these methods, and so may be too shallow. At 5 of those 29 sites it rests on a form that is shallow in r²SCAN, with a filled level over the conduction edge or within 0.3 eV of it, and half or more of such forms ionised in a larger cell.", "r²SCAN": -0.55, "HSE06": -1.08, "DD-PBE0": -1.84, "HISS": -1.56, "HSE06, relaxed": -1.22}], "agreement": {"margin": 0.1, "all methods": {"on_each_member's_sign": {"agree": 3, "disagree": 0}, "on_each_pair's_order": {"agree": 3, "disagree": 0}}, "DD-PBE0 against HSE06": {"on_each_member's_sign": {"agree": 3, "disagree": 0}, "on_each_pair's_order": {"agree": 3, "disagree": 0}, "mean_difference": -0.967, "mean_absolute_difference_as_percent_of_the_mean_size": 55.8, "mean_absolute_difference_in_changes_between_members_as_percent_of_their_mean_size": 33.6}, "HISS against HSE06": {"on_each_member's_sign": {"agree": 3, "disagree": 0}, "on_each_pair's_order": {"agree": 3, "disagree": 0}, "mean_difference": -0.573, "mean_absolute_difference_as_percent_of_the_mean_size": 33.1, "mean_absolute_difference_in_changes_between_members_as_percent_of_their_mean_size": 13.3}, "HSE06, relaxed against HSE06": {"on_each_member's_sign": {"agree": 3, "disagree": 0}, "on_each_pair's_order": {"agree": 3, "disagree": 0}, "mean_difference": -0.06, "mean_absolute_difference_as_percent_of_the_mean_size": 3.5, "mean_absolute_difference_in_changes_between_members_as_percent_of_their_mean_size": 10.9}, "r²SCAN against HSE06": {"on_each_member's_sign": {"agree": 2, "disagree": 0}, "on_each_pair's_order": {"agree": 1, "disagree": 0}, "mean_difference": 0.605, "mean_absolute_difference_as_percent_of_the_mean_size": 42.6, "mean_absolute_difference_in_changes_between_members_as_percent_of_their_mean_size": 22.1}}}, {"quantity": "the mean over sites of the barrier of the lowest hop found at charge +2 (the vacancy moves), in eV", "methods_and_checks": ["Plane-wave PAW DFT, in periodic amorphous cells of about 72 metal atoms that a learned potential quenched and r²SCAN relaxed. r²SCAN found the structures, and the hybrids are single points there. DD-PBE0 has 1/ε∞ of exact exchange, and HISS is a double range-separated hybrid. \"HSE06, relaxed\" is no single point, but has each structure converged again in HSE06. At each charge DFT relaxed starting structures about the site, and for a full shell that stayed there a learned potential proposed more. The lowest form at the site was taken, which needn't be the lowest in the cell. Where hops were searched, it then settled, step by step, into any lower minimum that it reaches with its electrons kept, either over less than 0.2 eV or, if that minimum is no hop away, by a way no higher than its lowest hop. Values are for the settled form unless they say otherwise. A vacancy lies at that O site of the perfect film which is left over when all O are matched to those by the least movement, so it can move while trapped electrons stay on some of the same metals. An ionised one often settles at another site, and its main level then includes that move. Annealing, which wasn't done, would let an ionised one find lower sites and the glass close up further about it, and so raise its levels. A hop moves an O or H by over 1.5 Å to another site, or changes what an H is bonded to. It keeps any trapped electrons at every minimum and saddle on its way, and in r²SCAN has a barrier back of at least 0.15 eV. Its barrier is r²SCAN's highest saddle over the start, with no zero-point energy or correction for images. Where it has several, those within 0.1 eV of that one were tested too, and some lower ones, as where its prefactor is large. Its rate adds the waiting time over any of them that lengthens the wait by a quarter or more in some method. An untested one may still be the slowest. A rate is along that one way, and counts no time in any minimum but the start. A hop's end may fall further. A single hop may be undone, so these aren't the activation energies of diffusion. A hop is a site's lowest of its sort in r²SCAN, even where the defect would sooner ionise. A site has no value where none of that sort was converged, and may have none where its search suggests a lower one, so those that have one needn't be typical. Nor has it one in a method in which the hop is shallow, with a filled level at its start or a counted saddle over the conduction edge or within 0.3 eV of it. Two sites of a cell that give the same values, as where they lead to one form, count once. The methods share their sites, so they can agree on a difference that is only the sites' scatter, and the margin is only about one standard error of a difference. Against the RPA at the same structures, 36 barriers of defects with H were on average 12% lower in r²SCAN, and 7 to 8% in HSE06 and DD-PBE0, while HISS's scattered by 12%. For 24 of bare vacancies, the root mean square difference was 5% in HSE06 and DD-PBE0, 10% in r²SCAN and 14% in HISS. Converged again in cells eight times as large, in r²SCAN at the lower cutoff, 61 barriers moved by 0.10 eV (root mean square; 12% of their mean), and most where the defect rearranges the film widely. Nine more had saddles whose filled level lay over r²SCAN's conduction edge or within 0.3 eV of it, and at least four of those ionised. Even with their electrons kept at the defect, the nine fell by 25% on average (17% in HSE06 at those structures), and two by over 75%. We found no measured barrier or rate that is known to be this defect's, so these values are unchecked. Models of films' anneals and transistors' drift that were built on like calculations have missed their tests against measurements."], "members": [{"member": "In:Ga:Zn = 0:2:1, cooled at 10 K/ps", "note": "Over 30 of 32 sites, with a standard error of about 0.10.", "r²SCAN": 0.71, "HSE06": 0.75, "DD-PBE0": 0.79, "HISS": 0.85, "HSE06, relaxed": 0.75}, {"member": "In:Ga:Zn = 1:2:1, cooled at 10 K/ps", "note": "Over 27 of 32 sites, with a standard error of about 0.06.", "r²SCAN": 0.53, "HSE06": 0.56, "DD-PBE0": 0.57, "HISS": 0.61, "HSE06, relaxed": 0.56}, {"member": "In:Ga:Zn = 3:2:1, cooled at 10 K/ps", "note": "Over 27 of 32 sites, with a standard error of about 0.06.", "r²SCAN": 0.56, "HSE06": 0.59, "DD-PBE0": 0.6, "HISS": 0.64, "HSE06, relaxed": 0.59}], "agreement": {"margin": 0.14, "all methods": {"on_each_member's_sign": {"agree": 3, "disagree": 0}, "on_each_pair's_order": {"agree": 2, "disagree": 0, "too_close_to_tell": 1}}, "HSE06 against r²SCAN": {"on_each_member's_sign": {"agree": 3, "disagree": 0}, "on_each_pair's_order": {"agree": 2, "disagree": 0, "too_close_to_tell": 1}, "mean_difference": 0.0333, "mean_absolute_difference_as_percent_of_the_mean_size": 5.6, "mean_absolute_difference_in_changes_between_members_as_percent_of_their_mean_size": null}, "DD-PBE0 against r²SCAN": {"on_each_member's_sign": {"agree": 3, "disagree": 0}, "on_each_pair's_order": {"agree": 2, "disagree": 0, "too_close_to_tell": 1}, "mean_difference": 0.0533, "mean_absolute_difference_as_percent_of_the_mean_size": 8.9, "mean_absolute_difference_in_changes_between_members_as_percent_of_their_mean_size": null}, "HISS against r²SCAN": {"on_each_member's_sign": {"agree": 3, "disagree": 0}, "on_each_pair's_order": {"agree": 2, "disagree": 0, "too_close_to_tell": 1}, "mean_difference": 0.1, "mean_absolute_difference_as_percent_of_the_mean_size": 16.7, "mean_absolute_difference_in_changes_between_members_as_percent_of_their_mean_size": null}, "HSE06, relaxed against r²SCAN": {"on_each_member's_sign": {"agree": 3, "disagree": 0}, "on_each_pair's_order": {"agree": 2, "disagree": 0, "too_close_to_tell": 1}, "mean_difference": 0.0333, "mean_absolute_difference_as_percent_of_the_mean_size": 5.6, "mean_absolute_difference_in_changes_between_members_as_percent_of_their_mean_size": null}}}, {"quantity": "the mean over sites of log10 of the rate per second of the lowest hop found at charge +2 (the vacancy moves), at 400 °C", "methods_and_checks": ["Plane-wave PAW DFT, in periodic amorphous cells of about 72 metal atoms that a learned potential quenched and r²SCAN relaxed. r²SCAN found the structures, and the hybrids are single points there. DD-PBE0 has 1/ε∞ of exact exchange, and HISS is a double range-separated hybrid. \"HSE06, relaxed\" is no single point, but has each structure converged again in HSE06. At each charge DFT relaxed starting structures about the site, and for a full shell that stayed there a learned potential proposed more. The lowest form at the site was taken, which needn't be the lowest in the cell. Where hops were searched, it then settled, step by step, into any lower minimum that it reaches with its electrons kept, either over less than 0.2 eV or, if that minimum is no hop away, by a way no higher than its lowest hop. Values are for the settled form unless they say otherwise. A vacancy lies at that O site of the perfect film which is left over when all O are matched to those by the least movement, so it can move while trapped electrons stay on some of the same metals. An ionised one often settles at another site, and its main level then includes that move. Annealing, which wasn't done, would let an ionised one find lower sites and the glass close up further about it, and so raise its levels. A hop moves an O or H by over 1.5 Å to another site, or changes what an H is bonded to. It keeps any trapped electrons at every minimum and saddle on its way, and in r²SCAN has a barrier back of at least 0.15 eV. Its barrier is r²SCAN's highest saddle over the start, with no zero-point energy or correction for images. Where it has several, those within 0.1 eV of that one were tested too, and some lower ones, as where its prefactor is large. Its rate adds the waiting time over any of them that lengthens the wait by a quarter or more in some method. An untested one may still be the slowest. A rate is along that one way, and counts no time in any minimum but the start. A hop's end may fall further. A single hop may be undone, so these aren't the activation energies of diffusion. A hop is a site's lowest of its sort in r²SCAN, even where the defect would sooner ionise. A site has no value where none of that sort was converged, and may have none where its search suggests a lower one, so those that have one needn't be typical. Nor has it one in a method in which the hop is shallow, with a filled level at its start or a counted saddle over the conduction edge or within 0.3 eV of it. Rates are from harmonic transition-state theory with quantum modes and no thermal expansion, times Skodje and Truhlar's tunnelling factor for a parabolic barrier. A prefactor is one saddle's rate divided by exp(−barrier/kT), so it includes the zero-point energy, which the barrier leaves out. Every method's rate has r²SCAN's prefactor, in which any other mode within 15 cm⁻¹ of zero counts as 15. Two sites of a cell that give the same values, as where they lead to one form, count once. The methods share their sites, so they can agree on a difference that is only the sites' scatter, and the margin is only about one standard error of a difference. Against the RPA at the same structures, 36 barriers of defects with H were on average 12% lower in r²SCAN, and 7 to 8% in HSE06 and DD-PBE0, while HISS's scattered by 12%. For 24 of bare vacancies, the root mean square difference was 5% in HSE06 and DD-PBE0, 10% in r²SCAN and 14% in HISS. Converged again in cells eight times as large, in r²SCAN at the lower cutoff, 61 barriers moved by 0.10 eV (root mean square; 12% of their mean), and most where the defect rearranges the film widely. Nine more had saddles whose filled level lay over r²SCAN's conduction edge or within 0.3 eV of it, and at least four of those ionised. Even with their electrons kept at the defect, the nine fell by 25% on average (17% in HSE06 at those structures), and two by over 75%. We found no measured barrier or rate that is known to be this defect's, so these values are unchecked. Models of films' anneals and transistors' drift that were built on like calculations have missed their tests against measurements."], "members": [{"member": "In:Ga:Zn = 0:2:1, cooled at 10 K/ps", "note": "Over 30 of 32 sites, with a standard error of about 0.70.", "r²SCAN": 7.8, "HSE06": 7.6, "DD-PBE0": 7.3, "HISS": 6.9, "HSE06, relaxed": 7.6}, {"member": "In:Ga:Zn = 1:2:1, cooled at 10 K/ps", "note": "Over 27 of 32 sites, with a standard error of about 0.47. At 1 of the 32 sites the hop is too fast for the theory in some method, and the mean takes its formula's rate all the same, up to kT/h.", "r²SCAN": 8.9, "HSE06": 8.8, "DD-PBE0": 8.7, "HISS": 8.3, "HSE06, relaxed": 8.8}, {"member": "In:Ga:Zn = 3:2:1, cooled at 10 K/ps", "note": "Over 27 of 32 sites, with a standard error of about 0.42.", "r²SCAN": 8.7, "HSE06": 8.5, "DD-PBE0": 8.4, "HISS": 8.0, "HSE06, relaxed": 8.5}], "agreement": {"margin": 0.99, "all methods": {"on_each_member's_sign": {"agree": 3, "disagree": 0}, "on_each_pair's_order": {"agree": 1, "disagree": 0, "too_close_to_tell": 2}}, "HSE06 against r²SCAN": {"on_each_member's_sign": {"agree": 3, "disagree": 0}, "on_each_pair's_order": {"agree": 1, "disagree": 0, "too_close_to_tell": 2}, "mean_difference": -0.167, "mean_absolute_difference_as_percent_of_the_mean_size": 2.0, "mean_absolute_difference_in_changes_between_members_as_percent_of_their_mean_size": null}, "DD-PBE0 against r²SCAN": {"on_each_member's_sign": {"agree": 3, "disagree": 0}, "on_each_pair's_order": {"agree": 1, "disagree": 0, "too_close_to_tell": 2}, "mean_difference": -0.333, "mean_absolute_difference_as_percent_of_the_mean_size": 3.9, "mean_absolute_difference_in_changes_between_members_as_percent_of_their_mean_size": null}, "HISS against r²SCAN": {"on_each_member's_sign": {"agree": 3, "disagree": 0}, "on_each_pair's_order": {"agree": 1, "disagree": 0, "too_close_to_tell": 2}, "mean_difference": -0.733, "mean_absolute_difference_as_percent_of_the_mean_size": 8.7, "mean_absolute_difference_in_changes_between_members_as_percent_of_their_mean_size": null}, "HSE06, relaxed against r²SCAN": {"on_each_member's_sign": {"agree": 3, "disagree": 0}, "on_each_pair's_order": {"agree": 1, "disagree": 0, "too_close_to_tell": 2}, "mean_difference": -0.167, "mean_absolute_difference_as_percent_of_the_mean_size": 2.0, "mean_absolute_difference_in_changes_between_members_as_percent_of_their_mean_size": null}}}, {"quantity": "the mean over sites of the barrier of the lowest hop found at charge 0 (the vacancy moves), in eV", "methods_and_checks": ["Plane-wave PAW DFT, in periodic amorphous cells of about 72 metal atoms that a learned potential quenched and r²SCAN relaxed. r²SCAN found the structures, and the hybrids are single points there. DD-PBE0 has 1/ε∞ of exact exchange, and HISS is a double range-separated hybrid. \"HSE06, relaxed\" is no single point, but has each structure converged again in HSE06. At each charge DFT relaxed starting structures about the site, and for a full shell that stayed there a learned potential proposed more. The lowest form at the site was taken, which needn't be the lowest in the cell. Where hops were searched, it then settled, step by step, into any lower minimum that it reaches with its electrons kept, either over less than 0.2 eV or, if that minimum is no hop away, by a way no higher than its lowest hop. Values are for the settled form unless they say otherwise. A vacancy lies at that O site of the perfect film which is left over when all O are matched to those by the least movement, so it can move while trapped electrons stay on some of the same metals. An ionised one often settles at another site, and its main level then includes that move. Annealing, which wasn't done, would let an ionised one find lower sites and the glass close up further about it, and so raise its levels. A hop moves an O or H by over 1.5 Å to another site, or changes what an H is bonded to. It keeps any trapped electrons at every minimum and saddle on its way, and in r²SCAN has a barrier back of at least 0.15 eV. Its barrier is r²SCAN's highest saddle over the start, with no zero-point energy or correction for images. Where it has several, those within 0.1 eV of that one were tested too, and some lower ones, as where its prefactor is large. Its rate adds the waiting time over any of them that lengthens the wait by a quarter or more in some method. An untested one may still be the slowest. A rate is along that one way, and counts no time in any minimum but the start. A hop's end may fall further. A single hop may be undone, so these aren't the activation energies of diffusion. A hop is a site's lowest of its sort in r²SCAN, even where the defect would sooner ionise. A site has no value where none of that sort was converged, and may have none where its search suggests a lower one, so those that have one needn't be typical. Nor has it one in a method in which the hop is shallow, with a filled level at its start or a counted saddle over the conduction edge or within 0.3 eV of it. Two sites of a cell that give the same values, as where they lead to one form, count once. The methods share their sites, so they can agree on a difference that is only the sites' scatter, and the margin is only about one standard error of a difference. Against the RPA at the same structures, 36 barriers of defects with H were on average 12% lower in r²SCAN, and 7 to 8% in HSE06 and DD-PBE0, while HISS's scattered by 12%. For 24 of bare vacancies, the root mean square difference was 5% in HSE06 and DD-PBE0, 10% in r²SCAN and 14% in HISS. Converged again in cells eight times as large, in r²SCAN at the lower cutoff, 61 barriers moved by 0.10 eV (root mean square; 12% of their mean), and most where the defect rearranges the film widely. Nine more had saddles whose filled level lay over r²SCAN's conduction edge or within 0.3 eV of it, and at least four of those ionised. Even with their electrons kept at the defect, the nine fell by 25% on average (17% in HSE06 at those structures), and two by over 75%. We found no measured barrier or rate that is known to be this defect's, so these values are unchecked. Models of films' anneals and transistors' drift that were built on like calculations have missed their tests against measurements."], "members": [{"member": "In:Ga:Zn = 0:2:1, cooled at 10 K/ps", "note": "Over 23 of 32 sites, with a standard error of about 0.14. In r²SCAN the defect would probably ionise first at 14 of them, and the hop is shallow at 2 of them, where a larger cell would probably lower its barrier.", "HSE06": 1.87, "DD-PBE0": 2.01, "HISS": 2.21, "HSE06, relaxed": 1.87}, {"member": "In:Ga:Zn = 1:2:1, cooled at 10 K/ps", "note": "Over 26 of 32 sites, with a standard error of about 0.12. In r²SCAN the defect would probably ionise first at 24 of them, and the hop is shallow at 13 of them, where a larger cell would probably lower its barrier.", "DD-PBE0": 1.93}, {"member": "In:Ga:Zn = 3:2:1, cooled at 10 K/ps", "note": "Over 15 of 32 sites, with a standard error of about 0.14. In r²SCAN the defect would probably ionise first at 14 of them, and the hop is shallow at 10 of them, where a larger cell would probably lower its barrier.", "DD-PBE0": 1.51}]}, {"quantity": "the mean over sites of log10 of the rate per second of the lowest hop found at charge 0 (the vacancy moves), at 400 °C", "methods_and_checks": ["Plane-wave PAW DFT, in periodic amorphous cells of about 72 metal atoms that a learned potential quenched and r²SCAN relaxed. r²SCAN found the structures, and the hybrids are single points there. DD-PBE0 has 1/ε∞ of exact exchange, and HISS is a double range-separated hybrid. \"HSE06, relaxed\" is no single point, but has each structure converged again in HSE06. At each charge DFT relaxed starting structures about the site, and for a full shell that stayed there a learned potential proposed more. The lowest form at the site was taken, which needn't be the lowest in the cell. Where hops were searched, it then settled, step by step, into any lower minimum that it reaches with its electrons kept, either over less than 0.2 eV or, if that minimum is no hop away, by a way no higher than its lowest hop. Values are for the settled form unless they say otherwise. A vacancy lies at that O site of the perfect film which is left over when all O are matched to those by the least movement, so it can move while trapped electrons stay on some of the same metals. An ionised one often settles at another site, and its main level then includes that move. Annealing, which wasn't done, would let an ionised one find lower sites and the glass close up further about it, and so raise its levels. A hop moves an O or H by over 1.5 Å to another site, or changes what an H is bonded to. It keeps any trapped electrons at every minimum and saddle on its way, and in r²SCAN has a barrier back of at least 0.15 eV. Its barrier is r²SCAN's highest saddle over the start, with no zero-point energy or correction for images. Where it has several, those within 0.1 eV of that one were tested too, and some lower ones, as where its prefactor is large. Its rate adds the waiting time over any of them that lengthens the wait by a quarter or more in some method. An untested one may still be the slowest. A rate is along that one way, and counts no time in any minimum but the start. A hop's end may fall further. A single hop may be undone, so these aren't the activation energies of diffusion. A hop is a site's lowest of its sort in r²SCAN, even where the defect would sooner ionise. A site has no value where none of that sort was converged, and may have none where its search suggests a lower one, so those that have one needn't be typical. Nor has it one in a method in which the hop is shallow, with a filled level at its start or a counted saddle over the conduction edge or within 0.3 eV of it. Rates are from harmonic transition-state theory with quantum modes and no thermal expansion, times Skodje and Truhlar's tunnelling factor for a parabolic barrier. A prefactor is one saddle's rate divided by exp(−barrier/kT), so it includes the zero-point energy, which the barrier leaves out. Every method's rate has r²SCAN's prefactor, in which any other mode within 15 cm⁻¹ of zero counts as 15. Two sites of a cell that give the same values, as where they lead to one form, count once. The methods share their sites, so they can agree on a difference that is only the sites' scatter, and the margin is only about one standard error of a difference. Against the RPA at the same structures, 36 barriers of defects with H were on average 12% lower in r²SCAN, and 7 to 8% in HSE06 and DD-PBE0, while HISS's scattered by 12%. For 24 of bare vacancies, the root mean square difference was 5% in HSE06 and DD-PBE0, 10% in r²SCAN and 14% in HISS. Converged again in cells eight times as large, in r²SCAN at the lower cutoff, 61 barriers moved by 0.10 eV (root mean square; 12% of their mean), and most where the defect rearranges the film widely. Nine more had saddles whose filled level lay over r²SCAN's conduction edge or within 0.3 eV of it, and at least four of those ionised. Even with their electrons kept at the defect, the nine fell by 25% on average (17% in HSE06 at those structures), and two by over 75%. We found no measured barrier or rate that is known to be this defect's, so these values are unchecked. Models of films' anneals and transistors' drift that were built on like calculations have missed their tests against measurements."], "members": [{"member": "In:Ga:Zn = 0:2:1, cooled at 10 K/ps", "note": "Over 23 of 32 sites, with a standard error of about 0.91. In r²SCAN the defect would probably ionise first at 14 of them, and the hop is shallow at 2 of them, where a larger cell would probably lower its barrier.", "HSE06": 0.0, "DD-PBE0": -1.1, "HISS": -2.6, "HSE06, relaxed": 0.0}, {"member": "In:Ga:Zn = 1:2:1, cooled at 10 K/ps", "note": "Over 25 of 32 sites, with a standard error of about 0.84. In r²SCAN the defect would probably ionise first at 23 of them, and the hop is shallow at 12 of them, where a larger cell would probably lower its barrier.", "DD-PBE0": -0.3}, {"member": "In:Ga:Zn = 3:2:1, cooled at 10 K/ps", "note": "Over 15 of 32 sites, with a standard error of about 1.01. In r²SCAN the defect would probably ionise first at 14 of them, and the hop is shallow at 10 of them, where a larger cell would probably lower its barrier.", "DD-PBE0": 2.4}]}]}